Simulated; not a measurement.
{"formula": "Sr2SnSe5", "space_group": "P2_12_12", "property": "relaxed structure and ground state", "method": {"name": "r²SCAN", "program": "VASP 6.6.1", "in_general": "The crystal is relaxed with density functional theory in VASP, a plane-wave PAW code, using r²SCAN, a meta-GGA functional, with spin. DFT starts from a learned potential's guess (PET-MAD or PET-OMat) where that lies near the starting structure, and from the starting structure too where the guess goes far. A few collinear magnetic orders are tried wherever a moment survives, and the relaxation keeps the starting symmetry unless such an order lowers it. All this is at 0 K, for perfectly ordered crystals, without zero-point energy, spin–orbit coupling, a Hubbard U or long-range dispersion forces. VASP gives the energies, forces and stresses, and our own optimiser moves the atoms and the cell, with the stress corrected for the finite cutoff."}, "structure": {"cell": {"a": 12.171, "b": 16.725, "c": 8.693}, "sites": [["Sr", "4c", 0.1148, 0.179, 0.2557], ["Sr", "4c", 0.1184, 0.1799, 0.758], ["Sr", "4c", 0.2452, 0.4313, 0.2429], ["Sr", "4c", 0.2483, 0.4295, 0.7414], ["Sn", "4c", 0.0527, 0.6041, 0.5101], ["Sn", "4c", 0.0909, 0.673, 0.9855], ["Se", "2a", 0, 0, 0.3493], ["Se", "2a", 0, 0, 0.8413], ["Se", "2b", 0, 0.5, 0.2842], ["Se", "2b", 0, 0.5, 0.7274], ["Se", "4c", 0.0575, 0.891, 0.5107], ["Se", "4c", 0.0611, 0.8925, 0.0093], ["Se", "4c", 0.1192, 0.3259, 0.9958], ["Se", "4c", 0.1302, 0.3192, 0.495], ["Se", "4c", 0.1265, 0.7352, 0.7193], ["Se", "4c", 0.1327, 0.7505, 0.2284], ["Se", "4c", 0.2426, 0.0735, 0.5132], ["Se", "4c", 0.2456, 0.5706, 0.988]], "relaxed_in": "r²SCAN", "starting_structure": "a measured one from the Crystallography Open Database", "before_relaxation": {"space_group": "P2_12_12", "cell": {"a": 12.057, "b": 16.583, "c": 8.639}, "sites": [["Sr", "4c", 0.1148, 0.1787, 0.2545], ["Sr", "4c", 0.1172, 0.1793, 0.7584], ["Sr", "4c", 0.2457, 0.4294, 0.2415], ["Sr", "4c", 0.247, 0.4291, 0.7404], ["Sn", "4c", 0.053, 0.6034, 0.5], ["Sn", "4c", 0.0927, 0.674, 0.9855], ["Se", "2a", 0, 0, 0.3489], ["Se", "2a", 0, 0, 0.8433], ["Se", "2b", 0, 0.5, 0.273], ["Se", "2b", 0, 0.5, 0.7204], ["Se", "4c", 0.0579, 0.8914, 0.5117], ["Se", "4c", 0.061, 0.8933, 0.0115], ["Se", "4c", 0.1179, 0.3254, 0.9945], ["Se", "4c", 0.1279, 0.3186, 0.495], ["Se", "4c", 0.1309, 0.7389, 0.723], ["Se", "4c", 0.1333, 0.7482, 0.2344], ["Se", "4c", 0.2424, 0.0731, 0.5132], ["Se", "4c", 0.2454, 0.5698, 0.9876]]}}, "values": {"volume_Å3_per_atom": 27.65, "density_g_per_cm3": 5.17, "formation_energy_eV_per_atom": -1.372, "cohesive_energy_eV_per_atom": 3.8, "band_gap_eV": 1.33, "least_direct_gap_eV": 1.36, "magnetic_order": "none"}, "measured": ["Measured at an unlisted temperature: a = 12.057 Å, b = 16.583 Å and c = 8.639 Å (Assoud et al., Chemistry of Materials, 2004; COD 4000404). The relaxed volume is 2.5% larger. In the measured cell, the relaxed fractional coordinates put every atom within 0.10 Å of its measured place."], "notes_on_the_results": {"notes": ["Relaxed Sr₂SnSe₅: space group P2_12_12, 64 atoms in the primitive cell, 27.65 Å³ per atom, 5.17 g/cm³", "Neighbours: Sr1, Sr2 and Sr3 have 9 Se at 3.14 to 3.65 Å. Sr4 has 9 Se at 3.17 to 3.38 Å. Sn1 has 5 Se at 2.55 to 2.99 Å. Sn2 has 4 Se at 2.53 to 2.57 Å [SnSe₄, with angles of 99 to 138°]. Se1 and Se2 have 2 Se at 2.40 to 2.43 Å (106 to 109° apart) and 4 Sr at 3.38 to 3.41 Å. Se3 and Se4 have 2 Sn at 2.65 to 2.70 Å (87 to 89° apart) and 2 Sr at 3.22 to 3.25 Å. Se5 and Se6 have 1 Se at 2.40 to 2.43 Å and 4 Sr at 3.24 to 3.32 Å. Se7, Se8, Se11 and Se12 have 1 Sn at 2.54 to 2.57 Å and 4 Sr at 3.14 to 3.34 Å. Se9 has 2 Sn at 2.57 and 2.99 Å (102° apart) and 3 Sr (1 at 3.29, 1 at 3.32 and 1 at 3.65 Å). Se10 has 1 Sn at 2.53 Å and 3 Sr (1 at 3.24, 1 at 3.25 and 1 at 3.34 Å). The shortest Sn–Sn distance is 3.71 Å.", "Formation energy: −1.372 eV per atom, from fcc Sr (space group Fm-3m, ferromagnetic in r²SCAN, unlike the real metal; the moments lower it by about 8 meV per atom), grey Sn (space group Fd-3m) and trigonal Se (space group P3_121).", "Magnetism: no moments survive from a start with parallel spins.", "Band gap (r²SCAN): 1.33 eV, indirect, from the zone-boundary point k = (0, 0, 0.5) to Γ. The least direct gap is 1.36 eV, at Γ. Here k is in the reciprocal axes of the conventional cell."]}, "run_times": {"this_calculation": ["The learned potential PET-MAD, first guess at the structure, which DFT may not use (64 atoms): 13 s on 4 vCPUs (AMD EPYC).", "VASP, r²SCAN single point, 2 runs (64 atoms): 30 min (4 k-points, spin-polarised, light settings) and 33 min (12 k-points) on 16 vCPUs (AMD EPYC).", "The learned potential PET-OMat, finite-difference Hessian to precondition DFT's relaxation (64 atoms): 15 s on 4 vCPUs (Intel Xeon).", "VASP, r²SCAN relaxation (64 atoms, 4 k-points, 4 steps): 77 min on 16 vCPUs (AMD EPYC).", "VASP, r²SCAN single point with band energies (64 atoms, 8 k-points, bands at 48 k-points): 3.9 h on 16 vCPUs (AMD EPYC).", "Together these used 99 vCPU-hours."]}}